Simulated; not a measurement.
{"molecule": "BMe2(tBu)", "what": "How (tert-butyl)dimethylborane ionises, takes up an electron and breaks into ions, in the gas", "formula": "C6H15B", "ligands": {"Me": "methyl", "tBu": "tert-butyl"}, "about": "Each species is calculated as one molecule in vacuum, in its lowest form found. Molecules are chosen to fill series, and some have never been made.", "series": ["The ions of MMe2(tBu), in the gas", "The ions of B(tBu)X2, in the gas", "The ions of BMe2X, in the gas", "Ions by the loss of Me from MMe2(tBu), in the gas", "Ions by the loss of X from B(tBu)X2, in the gas", "Ions by the loss of Me from BMe2X, in the gas", "Ions by the loss of tBu from MMe2(tBu), in the gas", "Ions by the loss of tBu from B(tBu)X2, in the gas", "Ions by the loss of X from BMe2X, in the gas"], "method": {"program": "PySCF 2.15.1, with density fitting. Our own code converges most of its orbitals, by direct minimisation, moves the atoms, and does some of its sums in a faster order.", "structures": "Relaxed in ωB97X-D3(BJ) and def2-TZVP (def2-SVP on C and H past 12 atoms), with core potentials beyond Kr, and with diffuse s and p functions for an anion. Differences of its forces gave the harmonic vibrations. Hirshfeld's charges and spins rest on spherical, spin-restricted Hartree–Fock atoms in their ground configurations, with fractional fillings.", "search": "A neutral's shapes, conformers and spins were searched with the learned potential OrbMol-v2, and then with DFT. Each ion was relaxed in its likely spins, first in def2-SVP, from the neutral's structure, from forms that the potential proposed and, with up to 8 atoms, from stretched and bent ones. It's the lowest form that any start reached, even if its bonds changed. Other isomers weren't searched for, and may lie lower.", "energies": "Differences of single points on those structures, with all electrons and scalar relativity (X2C), in x2c-TZVPPall with diffuse s, p and d functions (on H, x2c-TZVPall with a diffuse s). Each electronic state is the lowest found in ωB97X-D3(BJ), and the other methods start from it. Open shells are unrestricted, and so is a singlet where that was found to lower it. The main method is ωB97M-V, whose VV10 term is added after convergence, and B2GP-PLYP is a double hybrid. Each species has the spin that is lowest in ωB97M-V, unless all three other functionals put another lower. PBE0, and r²SCAN more so, tend to spread a hole or an extra electron too widely, which makes such ions too stable. An anion counts only if it holds its electron, in ωB97M-V and at its own structure, since the energy of one that doesn't depends on the basis.", "CCSD(T)": "On BHandHLYP's determinant of the same state, in x2c-QZVPPall with diffuse s to f functions (on H, x2c-TZVPPall with diffuse s and p). The empty orbitals are cut to the natural ones with fillings over about 10⁻⁴, and MP2 adds the rest. The valence is correlated, with the outer core of groups 1 to 12 and the filled d shell of groups 13 and 14. It isn't extrapolated to a complete basis.", "shared_terms": "Every method's value includes the same spin–orbit shift, from two-component X2C with Boettger's screening, in a split-valence basis, with 30% exact and 70% non-collinear Slater exchange, whose spin part is scaled where a transition metal's spin would otherwise change. In tests that scaling itself lowered a state by up to 0.14 eV (2% of an ionisation energy), and which states had it isn't recorded. The shift can also miss much of a degenerate level's lowering, which matters most in small radicals of heavy metals. Adiabatic values and thresholds are for 0 K, with the same unscaled zero-point energies. Vertical ones have none. An affinity is positive where the anion lies below the neutral.", "neutrals_whose_search_was_refined_in_PBE0-D3(BJ)_in_dft": ["BMe2(tBu)", "CH3", "BMe2", "tBu"]}, "checks_against_measurements": ["On 58 measured vertical ionisation energies of main-group molecules (all closed-shell, and mostly halides, hydrides and organics), ωB97M-V is off by a mean of 0.14 eV (1.3%), which passes the limit of 3% that was set beforehand, as do its trends. Its mean signed error is -0.7%, and its largest is 0.64 eV. Its differences between related molecules are 8% off, and 123 of the 123 that are clearly not zero have the right sign. The other methods' mean errors are PBE0-D3(BJ) 2.6% on 58, r²SCAN-D4 3.9% on 58, B2GP-PLYP-D3(BJ) 1.5% on 58, CCSD(T) 0.8% on 57.", "On 34 measured adiabatic ionisation energies of main-group molecules (mostly small hydrides, halides and alkyls, and none of Ga, In, Sn or Zn), ωB97M-V is off by a mean of 0.16 eV (1.6%), which passes the limit of 3% that was set beforehand, as do its trends. Its mean signed error is -1.5%, and its largest is 0.49 eV. Its differences between related molecules are 6% off, and 62 of the 63 that are clearly not zero have the right sign. The other methods' mean errors are PBE0-D3(BJ) 2.0% on 52, r²SCAN-D4 2.6% on 52, B2GP-PLYP-D3(BJ) 1.4% on 52, CCSD(T) 0.7% on 52. Cases that ωB97M-V was probably fitted to don't count for it.", "On 16 measured thresholds of dissociative ionisation (of halomethanes, three hydrides and three carbonyls), ωB97M-V is off by a mean of 0.25 eV (2.1%), which passes the limit of 3% that was set beforehand, as do its trends. It had no case like this one, so this counts as unchecked.", "Vertical affinities and the other thresholds have no check of their own."], "check_of_the_search": "120 of these molecules, of up to 25 atoms, were drawn at random and calculated again from other starts, with twice the search. Of 63 main-group ones, 59 kept their ionisation energies and adiabatic affinity within 0.05 eV (about 0.5% of an ionisation energy), and in 1 a value changed by over 0.2 eV or only one search found the ion. Of 57 with a transition metal, 54 kept their ionisation energies and adiabatic affinity within 0.05 eV (about 0.5% of an ionisation energy), and in none a value changed by over 0.2 eV or only one search found the ion.", "check_in_a_second_code": "Psi4 1.11 repeated ωB97M-V's single points for 56 small molecules drawn at random, from its own first guess and with no search for the electronic state. Of 99 adiabatic ionisation energies and affinities, 88 agree within 0.02 eV (about 0.2% of an ionisation energy, or 1% of an affinity), and 9 differ by over 0.1 eV. In 8 of those Psi4's total energies are the higher, as they would be if it stopped in a higher state. The median difference is 0.3 meV. ", "ionisation": {"vertical_ionisation_energy": {"eV": {"ωB97M-V": 9.72, "PBE0-D3(BJ)": 9.45, "r²SCAN-D4": 9.25, "B2GP-PLYP-D3(BJ)": 9.69, "CCSD(T)": 9.85}, "agreement": "They agree on its sign, and span 0.60 eV (6% of ωB97M-V's).", "of_which_eV": {"spin–orbit": 0.0}}, "adiabatic_ionisation_energy": {"eV": {"ωB97M-V": 8.7, "PBE0-D3(BJ)": 8.5, "r²SCAN-D4": 8.35, "B2GP-PLYP-D3(BJ)": 8.69, "CCSD(T)": 8.85}, "agreement": "They agree on its sign, and span 0.50 eV (6% of ωB97M-V's).", "of_which_eV": {"zero-point": -0.08, "spin–orbit": 0.0}}, "the_ion's_relaxation_from_the_neutral's_structure_in_ωB97M-V_eV": -0.94, "the_orbital_that_is_emptied_in_ωB97M-V": {"percent_on": {"C 2p": 59, "H 1s": 20, "B 2p": 17}, "rms_radius_Å": 1.9, "without_that_electron_it_is_a": "doublet"}}, "attachment": {"notes": ["At the neutral's structure, BMe2(tBu)⁻ isn't bound in these calculations, so no vertical affinity is given.", "No form of BMe2(tBu)⁻ was found that holds its electron and lies less than 1 eV above BMe2(tBu), in ωB97X-D3(BJ) and without zero-point energy."]}, "breaking": {"a_threshold_is": "The least energy that an electron has to bring, for two parts at rest in their lowest forms. An ion can appear later than that, since no barrier or rate of breaking is calculated, and attachment happens only at the molecule's resonances, which aren't calculated either. A negative threshold means that the step gives out energy. To break a bond into neutrals or an ion pair, an electron usually has to excite the molecule first, which can take several eV more than the energy given. Only the breaks that are listed were calculated, and another, such as one within a ligand or the loss of H2 or HX, may need less.", "breaks": [{"parts": [{"species": "BMe(tBu)", "name": "(tert-butyl)(methyl)boron", "spins": {"BMe(tBu)": "doublet", "BMe(tBu)⁺": "singlet", "BMe(tBu)⁻": "singlet"}, "in_ωB97M-V_eV": {"adiabatic ionisation energy": 5.64, "adiabatic electron affinity": 0.14}}, {"species": "CH3", "name": "methyl radical", "spins": {"CH3": "doublet", "CH3⁺": "singlet", "CH3⁻": "singlet"}, "in_ωB97M-V_eV": {"adiabatic ionisation energy": 9.74, "adiabatic electron affinity": 0.05}}], "thresholds": [{"bond dissociation energy at 0 K": "BMe2(tBu) → BMe(tBu) + CH3", "eV": {"ωB97M-V": 4.49, "PBE0-D3(BJ)": 4.27, "r²SCAN-D4": 4.06, "B2GP-PLYP-D3(BJ)": 4.31, "CCSD(T)": 4.39}, "agreement": "They agree on its sign, and span 0.43 eV (10% of ωB97M-V's).", "of_which_eV": {"zero-point": -0.26, "spin–orbit": 0.0}}, {"dissociative ionisation": "e⁻ + BMe2(tBu) → BMe(tBu)⁺ + CH3 + 2 e⁻", "eV": {"ωB97M-V": 10.13, "PBE0-D3(BJ)": 10.07, "r²SCAN-D4": 9.91, "B2GP-PLYP-D3(BJ)": 10.04, "CCSD(T)": 10.23}, "agreement": "They agree on its sign, and span 0.32 eV (3% of ωB97M-V's).", "of_which_eV": {"zero-point": -0.26, "spin–orbit": 0.0}, "dissociation_energy_of_BMe2(tBu)⁺_into_these_in_ωB97M-V_eV": 1.43}, {"dissociative ionisation": "e⁻ + BMe2(tBu) → BMe(tBu) + CH3⁺ + 2 e⁻", "eV": {"ωB97M-V": 14.22, "PBE0-D3(BJ)": 14.27, "r²SCAN-D4": 14.21, "B2GP-PLYP-D3(BJ)": 14.08, "CCSD(T)": 14.19}, "agreement": "They agree on its sign, and span 0.19 eV (1% of ωB97M-V's).", "of_which_eV": {"zero-point": -0.22, "spin–orbit": 0.0}, "dissociation_energy_of_BMe2(tBu)⁺_into_these_in_ωB97M-V_eV": 5.52}, {"dissociative attachment": "e⁻ + BMe2(tBu) → BMe(tBu)⁻ + CH3", "eV": {"ωB97M-V": 4.35, "PBE0-D3(BJ)": 4.34, "r²SCAN-D4": 4.14, "B2GP-PLYP-D3(BJ)": 4.31, "CCSD(T)": 4.17}, "agreement": "They agree on its sign, and span 0.21 eV (5% of ωB97M-V's).", "of_which_eV": {"zero-point": -0.31, "spin–orbit": 0.0}}, {"dissociative attachment": "e⁻ + BMe2(tBu) → BMe(tBu) + CH3⁻", "eV": {"ωB97M-V": 4.43, "PBE0-D3(BJ)": 4.35, "r²SCAN-D4": 4.19, "B2GP-PLYP-D3(BJ)": 4.36, "CCSD(T)": 4.33}, "agreement": "They agree on its sign, and span 0.24 eV (5% of ωB97M-V's).", "of_which_eV": {"zero-point": -0.29, "spin–orbit": 0.0}}, {"ion pair": "e⁻ + BMe2(tBu) → BMe(tBu)⁺ + CH3⁻ + e⁻", "eV": {"ωB97M-V": 10.07, "PBE0-D3(BJ)": 10.15, "r²SCAN-D4": 10.04, "B2GP-PLYP-D3(BJ)": 10.09, "CCSD(T)": 10.17}, "agreement": "They agree on its sign, and span 0.13 eV (1% of ωB97M-V's).", "of_which_eV": {"zero-point": -0.29, "spin–orbit": 0.0}}]}, {"parts": [{"species": "BMe2", "name": "dimethylboron", "spins": {"BMe2": "doublet", "BMe2⁺": "singlet", "BMe2⁻": "singlet"}, "in_ωB97M-V_eV": {"adiabatic ionisation energy": 5.87, "adiabatic electron affinity": 0.06}}, {"species": "tBu", "name": "tert-butyl radical", "spins": {"tBu": "doublet", "tBu⁺": "singlet", "tBu⁻": "singlet"}, "in_ωB97M-V_eV": {"adiabatic ionisation energy": 6.61, "adiabatic electron affinity": -0.14}}], "thresholds": [{"bond dissociation energy at 0 K": "BMe2(tBu) → BMe2 + tBu", "eV": {"ωB97M-V": 4.02, "PBE0-D3(BJ)": 3.73, "r²SCAN-D4": 3.53, "B2GP-PLYP-D3(BJ)": 3.89, "CCSD(T)": 4.04}, "agreement": "They agree on its sign, and span 0.51 eV (13% of ωB97M-V's).", "of_which_eV": {"zero-point": -0.22, "spin–orbit": 0.0}}, {"dissociative ionisation": "e⁻ + BMe2(tBu) → BMe2⁺ + tBu + 2 e⁻", "eV": {"ωB97M-V": 9.89, "PBE0-D3(BJ)": 9.81, "r²SCAN-D4": 9.64, "B2GP-PLYP-D3(BJ)": 9.88, "CCSD(T)": 10.11}, "agreement": "They agree on its sign, and span 0.47 eV (5% of ωB97M-V's).", "of_which_eV": {"zero-point": -0.23, "spin–orbit": 0.0}, "dissociation_energy_of_BMe2(tBu)⁺_into_these_in_ωB97M-V_eV": 1.19}, {"dissociative ionisation": "e⁻ + BMe2(tBu) → BMe2 + tBu⁺ + 2 e⁻", "eV": {"ωB97M-V": 10.64, "PBE0-D3(BJ)": 10.48, "r²SCAN-D4": 10.31, "B2GP-PLYP-D3(BJ)": 10.6, "CCSD(T)": 10.84}, "agreement": "They agree on its sign, and span 0.53 eV (5% of ωB97M-V's).", "of_which_eV": {"zero-point": -0.22, "spin–orbit": 0.0}, "dissociation_energy_of_BMe2(tBu)⁺_into_these_in_ωB97M-V_eV": 1.94}, {"dissociative attachment": "e⁻ + BMe2(tBu) → BMe2⁻ + tBu", "eV": {"ωB97M-V": 3.97, "PBE0-D3(BJ)": 3.85, "r²SCAN-D4": 3.68, "B2GP-PLYP-D3(BJ)": 3.93, "CCSD(T)": 3.87}, "agreement": "They agree on its sign, and span 0.29 eV (7% of ωB97M-V's).", "of_which_eV": {"zero-point": -0.27, "spin–orbit": 0.0}}, {"dissociative attachment": "e⁻ + BMe2(tBu) → BMe2 + tBu⁻", "eV": {"ωB97M-V": 4.16, "PBE0-D3(BJ)": 3.98, "r²SCAN-D4": 3.76, "B2GP-PLYP-D3(BJ)": 4.03, "CCSD(T)": 4.05}, "agreement": "They agree on its sign, and span 0.40 eV (10% of ωB97M-V's).", "of_which_eV": {"zero-point": -0.29, "spin–orbit": 0.0}}, {"ion pair": "e⁻ + BMe2(tBu) → BMe2⁺ + tBu⁻ + e⁻", "eV": {"ωB97M-V": 10.03, "PBE0-D3(BJ)": 10.05, "r²SCAN-D4": 9.87, "B2GP-PLYP-D3(BJ)": 10.03, "CCSD(T)": 10.12}, "agreement": "They agree on its sign, and span 0.25 eV (2% of ωB97M-V's).", "of_which_eV": {"zero-point": -0.29, "spin–orbit": 0.0}}]}], "notes": ["In ωB97M-V the lowest dissociative ionisation here is e⁻ + BMe2(tBu) → BMe2⁺ + tBu + 2 e⁻, at 9.89 eV. It's the lowest in the other methods too.", "In ωB97M-V the lowest dissociative attachment here is e⁻ + BMe2(tBu) → BMe2⁻ + tBu, at 3.97 eV. It's the lowest in the other methods too."]}, "structures": [{"species": "BMe2(tBu)", "spin": "singlet", "in_ωB97X-D3(BJ)": {"parts": [{"part": "B", "count": 1, "Hirshfeld_charge_e": 0.19}, {"part": "Me", "count": 2, "distances_Å": {"B–C": 1.577}, "Hirshfeld_charge_e": -0.07}, {"part": "tBu", "count": 1, "distances_Å": {"B–C": 1.595}, "Hirshfeld_charge_e": -0.06}], "angles_degrees": {"C–B–C": [119, 120, 121]}, "zero_point_energy_eV": 5.434, "atoms_Å": "B 0.000 0.000 0.000; C -1.004 1.102 -0.515; H -0.937 2.024 0.088; H -2.039 0.740 -0.370; H -0.888 1.366 -1.577; C 1.003 -0.657 -1.022; H 1.455 -1.610 -0.710; H 1.834 0.066 -1.146; H 0.565 -0.776 -2.027; C 1.394 -0.675 2.081; C -0.025 -0.470 1.524; C -0.757 -1.832 1.490; C -0.795 0.483 2.450; H 1.354 -1.057 3.116; H 1.972 -1.397 1.483; H 1.959 0.272 2.100; H -0.222 -2.569 0.869; H -0.838 -2.248 2.509; H -1.782 -1.735 1.091; H -0.319 1.477 2.491; H -1.836 0.625 2.120; H -0.826 0.089 3.481"}}, {"species": "BMe2(tBu)⁺", "spin": "doublet", "⟨S²⟩_in_ωB97M-V": 0.75, "starts_relaxed": {"by the learned potential": 22, "by DFT": 3}, "in_ωB97X-D3(BJ)": {"parts": [{"part": "B", "count": 1, "Hirshfeld_charge_e": 0.32, "Hirshfeld_spin": 0.21}, {"part": "Me", "count": 2, "distances_Å": {"B–C": 1.531}, "Hirshfeld_charge_e": 0.09, "Hirshfeld_spin": 0.07}, {"part": "tBu", "count": 1, "distances_Å": {"B–C": 1.978}, "Hirshfeld_charge_e": 0.5, "Hirshfeld_spin": 0.66}], "angles_degrees": {"C–B–C": [111, 112, 137]}, "zero_point_energy_eV": 5.354, "atoms_Å": "B 0.000 0.000 0.000; C -0.569 -0.436 1.353; H -0.851 0.445 1.954; H -1.478 -1.037 1.181; H 0.137 -1.026 1.957; C -0.454 -0.021 -1.460; H -0.983 0.931 -1.657; H 0.335 -0.121 -2.217; H -1.190 -0.832 -1.592; C 1.763 1.974 -0.809; C 1.757 0.880 0.225; C 2.530 -0.381 -0.098; C 1.835 1.357 1.650; H 2.719 2.519 -0.692; H 0.965 2.714 -0.643; H 1.720 1.603 -1.840; H 2.332 -1.203 0.606; H 3.601 -0.120 0.021; H 2.394 -0.725 -1.132; H 1.076 2.118 1.881; H 2.819 1.849 1.768; H 1.788 0.543 2.384"}}], "run_times": ["ωB97X-D3(BJ) relaxations of a neutral species, with its vibrations, and its single points in four functionals and with spin–orbit coupling, and its ions at that structure, its Hartree–Fock orbitals and its dipole in small fields, in PySCF, 2 runs (18 to 22 atoms): 644 to 648 s each on 8 vCPUs (AMD EPYC, Intel Xeon).", "CCSD(T) in a quadruple-zeta basis, in PySCF, 8 runs (18 to 22 atoms): 214 to 4,401 s each on 16 vCPUs (AMD EPYC, Intel Xeon).", "search over the ions' shapes, conformers and spins, with the learned potential OrbMol-v2, 5 runs (4 to 22 atoms): 24 to 107 s each on 4 vCPUs (AMD EPYC).", "ωB97X-D3(BJ) relaxations of a cation, with its vibrations, and its single points in four functionals and with spin–orbit coupling, in PySCF, 2 runs (18 to 22 atoms): 204 to 930 s each on 8 vCPUs (AMD EPYC).", "ωB97X-D3(BJ) relaxations of an anion, in PySCF (22 atoms): 186 s on 8 vCPUs (AMD EPYC).", "search over shapes, conformers and spins, with the learned potential OrbMol-v2 (18 atoms): 30 s on 4 vCPUs (AMD EPYC).", "ωB97X-D3(BJ) relaxations of an anion, with its vibrations, and its single points in four functionals and with spin–orbit coupling, in PySCF (18 atoms): 605 s on 8 vCPUs (AMD EPYC).", "ωB97X-D3(BJ) relaxations of a neutral species, with its vibrations, and its single points in four functionals and with spin–orbit coupling, and its ions at that structure, its Hartree–Fock orbitals and its dipole in small fields, in PySCF, 3 runs (4 to 13 atoms): 35 to 315 s each on 4 vCPUs (AMD EPYC).", "CCSD(T) in a quadruple-zeta basis, in PySCF, 6 runs (4 to 9 atoms): 9 to 128 s each on 4 vCPUs (AMD EPYC, Intel Xeon).", "ωB97X-D3(BJ) relaxations of a cation, with its vibrations, and its single points in four functionals and with spin–orbit coupling, in PySCF, 3 runs (4 to 13 atoms): 17 to 160 s each on 4 vCPUs (AMD EPYC).", "ωB97X-D3(BJ) relaxations of an anion, with its vibrations, and its single points in four functionals and with spin–orbit coupling, in PySCF, 3 runs (4 to 13 atoms): 29 to 297 s each on 4 vCPUs (AMD EPYC).", "CCSD(T) in a quadruple-zeta basis, in PySCF, 3 runs (13 atoms): 47 to 419 s each on 8 vCPUs (AMD EPYC)."]}